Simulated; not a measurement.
{"formula": "CsRb2Bi", "space_group": "Fm-3m", "property": "effective masses", "method": {"name": "r²SCAN+rVV10 without spin–orbit coupling or phonons, as the bare bands' conductivity masses, averaged over each edge's carriers at 300 K", "program": "The DFT code and BoltzTraP2 26.3.1", "known_error": "In our tests on two lead chalcogenides, of whose gaps spin–orbit coupling takes much, masses without it were about four times the measured ones or more."}, "notes": ["The distance to the next band is the least at one k-point, among the states within 0.1 eV of the edge.", "Spin–orbit coupling splits a degenerate valence top, and in our tests on nine cubic crystals made the holes' density-of-states mass 1.8 times lighter.", "The remaining notes are on the crystal's structure and ground state.", "The ground state's two gaps alone don't show whether spin–orbit coupling has inverted the bands.", "Without spin–orbit coupling, the gap in r²SCAN+rVV10 of a compound of Pb, Bi or Po can be far wider than the real one, as it is in PbTe and Bi₂Te₃.", "With spin–orbit coupling a gap in r²SCAN+rVV10 is usually too narrow, unless the bands are inverted, so it needn't be nearer the real one than the gap without."], "caution": "Some of these results are doubtful; see the notes after them.", "structure": {"cell": {"a": 8.95}, "sites": [["Cs", "4a", 0, 0, 0], ["Rb", "8c", 0.25, 0.25, 0.25], ["Bi", "4b", 0.5, 0.5, 0.5]], "relaxed_in": "r²SCAN+rVV10", "starting_structure": "a calculated one from the Materials Project"}, "values": {"electron_mass_mₑ": 0.14, "electron_density_of_states_mass_mₑ": 0.13, "effective_density_of_conduction_states_at_300_K_per_cm3": 1.2e+18, "conduction_bottom_at": "Γ", "distance_to_the_next_conduction_band_eV": 1.09, "hole_mass_mₑ": 1.0, "hole_density_of_states_mass_mₑ": 5.2, "effective_density_of_valence_states_at_300_K_per_cm3": 3e+20, "valence_top_at": "X", "distance_to_the_next_valence_band_eV": 0.0}, "ground_state": {"method": "r²SCAN+rVV10", "program": "dft", "energy_above_hull_meV_per_atom": 0, "magnetic_order": "none"}, "notes_on_the_results": {"notes": ["Spin–orbit coupling, which is left out, takes much of HSE06's gap, so the real masses may be far from these, and even several times lighter.", "Two bands meet at the valence top, to within 5 meV.", "Spin–orbit coupling may invert these bands, which would make these masses false."]}, "run_times": {"this_property": ["r²SCAN+rVV10 single point with band energies, 5 runs (4 atoms, 5×5×5 k-mesh): from 5 s (bands at 20 k-points) to 9 s (bands at 208 k-points) on 4 vCPUs (AMD EPYC), summing to 34 s.", "r²SCAN+rVV10 single point with band energies, 2 runs (4 atoms, 5×5×5 k-mesh, bands at 320 k-points): 6 to 7 s each on 16 vCPUs (AMD EPYC).", "BoltzTraP2, band interpolation and Boltzmann transport (4 atoms, 4 bands, 403 irreducible k-points): 13 s on 4 vCPUs (AMD EPYC).", "Together these used 6.6 vCPU-minutes."]}}